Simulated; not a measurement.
{"formula": "SrCu4Ag", "space_group": "F-43m", "property": "plasma frequency and Fermi velocity", "method": {"name": "r²SCAN", "program": "The DFT code and BoltzTraP2 26.3.1", "known_error": "In our tests on 28 metals, its plasma frequencies missed the measured ones by 13% in the median and were mostly too high, most of all in the magnets Fe and FeSn, at 1.7 and 2.6 times the measured."}, "notes": ["BoltzTraP2 interpolated the bands from 195 irreducible k-points. The sums over the Fermi surface are at 300 K, without spin–orbit coupling. The plasma frequency is Drude's, unscreened. All electrons are taken to have one mean free path λ, which isn't calculated. Correlations that make electrons heavier are left out."], "structure": {"cell": {"a": 7.268}, "sites": [["Sr", "4a", 0, 0, 0], ["Cu", "16e", 0.6232, 0.6232, 0.6232], ["Ag", "4c", 0.25, 0.25, 0.25]], "relaxed_in": "r²SCAN", "starting_structure": "a calculated one from the Alexandria database"}, "values": {"plasma_frequency_eV": 4.66, "rms_fermi_velocity_1e5_m_per_s": 5.01, "resistivity_times_mean_free_path_1e-16_ohm_m2": 14.4}, "ground_state": {"method": "r²SCAN", "program": "dft", "energy_above_hull_meV_per_atom": 107, "magnetic_order": "none"}, "notes_on_the_results": {"notes": ["On their own k-mesh, these sums have 0.53 states per eV and atom at the Fermi level.", "The remaining notes are on the crystal's structure and ground state.", "Another structure of this formula, one from the Materials Project in space group Cmmm, lies 73 meV per atom below the crystal."]}, "run_times": {"this_property": ["r²SCAN single point with band energies, 5 runs (6 atoms, 8×8×8 k-mesh): from 17 s (bands at 35 k-points) to 68 s (bands at 320 k-points) on 4 vCPUs (Intel Xeon), summing to 3.5 min.", "BoltzTraP2, band interpolation and Boltzmann transport, 3 runs (6 atoms, 4 bands): from 7 s (195 irreducible k-points) to 8 s (84 irreducible k-points) on 4 vCPUs (AMD EPYC), summing to 23 s.", "Together these used 15 vCPU-minutes."]}}